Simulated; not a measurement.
{"formula": "Ba2Sr2Bi2S", "space_group": "I4/mmm", "property": "electronic permittivity and Born charges", "method": {"name": "HSE06 perturbation theory, with the ions held, on the structure from r²SCAN+rVV10", "program": "dft", "known_error": "In our tests of HSE06 on 19 crystals without moments, the electronic permittivity was typically 2% from the measured one, and at worst 35% too low."}, "notes": ["The indices and the reflectance, at normal incidence, hold well below the gap and above the vibrations, and the polarisability is by Clausius and Mossotti's relation. A single permittivity is a mean over directions, and the single index and the reflectance follow from the mean electronic permittivity. The principal indices are listed lowest first, and the birefringence is their spread.", "Tensors have x along a and y in the plane of a and b, and a Born tensor is that of the atom at its site's listed position, with a row for each direction of the field.", "The structure's stability wasn't tested in HSE06.", "The remaining notes are on the crystal's structure and ground state.", "The ground state's two gaps alone don't show whether spin–orbit coupling has inverted the bands.", "Without spin–orbit coupling, the gap in r²SCAN+rVV10 of a compound of Pb, Bi or Po can be far wider than the real one, as it is in PbTe and Bi₂Te₃.", "With spin–orbit coupling a gap in r²SCAN+rVV10 is usually too narrow, unless the bands are inverted, so it needn't be nearer the real one than the gap without."], "caution": "Some of these results are doubtful; see the notes after them.", "structure": {"cell": {"a": 5.515, "c": 18.292}, "sites": [["Ba", "4e", 0, 0, 0.1749], ["Sr", "4c", 0, 0.5, 0], ["Bi", "4e", 0, 0, 0.3694], ["S", "2a", 0, 0, 0]], "relaxed_in": "r²SCAN+rVV10", "starting_structure": "a calculated one from the Alexandria database"}, "values": {"electronic_permittivity": 8.75, "refractive_index": 2.96, "principal_refractive_indices": [2.856, 3.008, 3.008], "birefringence": 0.152, "reflectance_below_the_gap": 0.245, "electronic_polarisability_Å3_per_formula_unit": 47.9, "electronic_permittivity_tensor": [[9.05, 0, 0], [0, 9.05, 0], [0, 0, 8.15]], "born_charges_e": [{"site": "Ba", "mean": 2.58, "tensor": [[2.61, 0, 0], [0, 2.61, 0], [0, 0, 2.51]]}, {"site": "Sr", "mean": 2.36, "tensor": [[2.94, 0, 0], [0, 2.06, 0], [0, 0, 2.07]]}, {"site": "Bi", "mean": -3.34, "tensor": [[-3.46, 0, 0], [0, -3.46, 0], [0, 0, -3.1]]}, {"site": "S", "mean": -3.19, "tensor": [[-3.29, 0, 0], [0, -3.29, 0], [0, 0, -2.97]]}]}, "ground_state": {"method": "r²SCAN+rVV10", "program": "dft", "energy_above_hull_meV_per_atom": 17, "magnetic_order": "none"}, "notes_on_the_results": {"notes": ["Those differ slightly, which adds to the error of any difference between the runs, and can by itself fail a check.", "The field's first k-mesh was too coarse, so HSE06's response is from a finer one.", "Where the gap without exact exchange is narrow or closed, as it is here, HSE06's electronic permittivity can be far off.", "Spin–orbit coupling may invert the bands, and these values, which leave it out, could then be far off."]}, "run_times": {"this_property": ["HSE06 single point (7 atoms, 32 k-points): 16 s on 16 vCPUs (Intel Xeon).", "HSE06 DFPT permittivity and Born charges with their ground state (7 atoms, 32 k-points): 5.0 min on 32 vCPUs (Intel Xeon).", "r²SCAN DFPT permittivity and Born charges with their ground state (7 atoms, 32 k-points): 2.1 min on 4 vCPUs (Intel Xeon).", "r²SCAN DFPT permittivity and Born charges with their ground state (7 atoms, 100 k-points, 600-point k-mesh for the density and further k-points of its own for the field's response): 72 s on 16 vCPUs (AMD EPYC).", "HSE06 DFPT permittivity and Born charges with their ground state (7 atoms, 147 k-points, further k-points of its own for the field's response): 8.3 min on 32 vCPUs (Intel Xeon).", "Together these used 7.6 vCPU-hours."]}}